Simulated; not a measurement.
{"formula": "TaFeNi", "space_group": "Imma", "property": "magnetocrystalline anisotropy and orbital moments", "method": {"name": "r²SCAN with spin–orbit coupling, in the projected form, by second variation, summed by tetrahedra, without the spins' canting", "program": "dft", "known_error": "On 20 ferromagnetic metals in our tests, given their measured structures and orders, it had the measured easy direction for 16 and the anisotropy constant within a factor of two for 10, but another order can reverse its sign. r²SCAN has no unique form for spins that can tilt. On 60 random magnets with small cells, in the DFT code but with smearing, older PAW data and coarser k-meshes, the spin–orbit part in its multicollinear form, which we trust less, differed from the projected form's by a median of 21%, and had the other sign for 6."}, "notes": ["With so heavy an element, second variation can be a third off a self-consistent result.", "The anisotropy is for 0 K, and includes the dipolar energy. We haven't tested the orbital moments against measurements.", "The remaining notes are on the crystal's structure and ground state.", "r²SCAN puts the magnetic metals Cr, Fe and Co too low in energy beside many of their compounds, so one that has been made can seem unstable, most of all where that element is among its competing phases.", "r²SCAN can give a metal moments that are too large, or that the real one lacks, and can choose the wrong order."], "caution": "The crystal's structure or ground state is in some doubt; see the notes after the results.", "values": {"anisotropy_constant_MJ_per_m3": 0.8, "anisotropy_energy_meV_per_magnetic_atom": 0.2, "easy_axis": "[0 1 0.15]", "hard_axis": "a", "direction_is_clear_of_the_k_point_error": true, "orbital_moments_μB": {"spins along [0 1 0.15]": {"Ta": -0.008, "Fe": 0.052, "Ni": 0.034}, "spins along [0 −0.31 1]": {"Ta": 0.001, "Fe": 0.066, "Ni": 0.035}}}, "structure": {"cell": {"a": 4.748, "b": 4.799, "c": 6.853}, "sites": [["Ta", "4e", 0, 0.25, 0.6235], ["Fe", "4c", 0.25, 0.25, 0.25], ["Ni", "4a", 0, 0, 0]], "relaxed_in": "r²SCAN", "starting_structure": "a calculated one from the Alexandria database"}, "ground_state": {"method": "r²SCAN", "program": "dft", "energy_above_hull_meV_per_atom": 81, "magnetic_order": "antiferromagnetic"}, "notes_on_the_results": {"notes": ["In the calculated order, spins are parallel out to 2.37 Å, and opposed in half of the Fe–Fe pairs at 4.18 Å and in none at 4.75 Å. The real crystal's pattern can be another.", "Spin–orbit coupling is added to the collinear state by second variation. In r²SCAN the spin moments within atomic spheres are Ta ±0.11; Fe ±2.41; Ni ±0.36 and 0.00 μB. The magnetic atoms are taken to be those of Fe.", "The easiest direction is [0 1 0.15]. Spins along [0 −0.31 1] cost 0.195 meV per magnetic atom more, and along a, the hardest, 0.577. The barrier between the first two is K = 0.80 MJ/m³, to within about 0.04 from the k-points and how they are summed. The order has less symmetry than the crystal, and this is for the domain whose spins are reversed by the shortest step along [1 1 −1] and kept by that along [111].", "In meV per magnetic atom, the energy along [0 −0.31 1] less that along [0 1 0.15] is made of +0.190 from spin–orbit coupling in second variation with smearing, +0.000 from removing the smearing and +0.005 from the dipolar fields between the atoms (without a sample's shape). Half the change in each element's spin–orbit energy is Ta +0.157, Fe −0.003, Ni +0.031. That splits what two elements cause together equally between them, and would add up to the first part if second order were exact.", "Orbital moments are means over a site's atoms, projected on orthogonalised (Löwdin) atomic orbitals, in second variation, and positive where parallel to the atom's spin.", "The dipolar part is summed over the spin density of the run without spin–orbit coupling. It leaves out each atom's field on itself, taking an atom to be all the points that lie nearest to it.", "In its projected form, r²SCAN sees the spin density only along the direction that is being tested, so a tilt of the spins away from that direction has no exchange field. Symmetry lets the spins cant when they lie along some of these directions. The projected form leaves out the energy of that canting, which can exceed the whole anisotropy, and reverse its sign.", "The finest k-mesh has 6,912 points. The directions' energies are summed on it by tetrahedra, which have no smearing but converge more slowly with the k-mesh. The density, the spin and orbital moments and the elements' shares have a Gaussian smearing of 0.1 eV. The PAW data and the cutoff, of 561 eV, are the defaults of the DFT code.", "The remaining notes are on the crystal's structure and ground state.", "In its magnetic order, a distortion strains the crystal by up to 0.3%, which is averaged out in the structure that is given."]}, "run_times": {"this_property": ["r²SCAN single point (12 atoms, 256 k-points, spin-polarised): 88 s on 8 vCPUs (Intel Xeon).", "NumPy and SciPy, dipolar sum over the spin density: 9 s on 8 vCPUs (Intel Xeon).", "r²SCAN single point with force-theorem magnetic anisotropy, continued from the converged state, 2 runs (12 atoms, 256 k-points, spin-polarised): 17 min (2,048-point k-mesh for the non-self-consistent bands) and 47 min (6,912-point k-mesh for the non-self-consistent bands) on 8 vCPUs (Intel Xeon).", "Together these used 8.7 vCPU-hours."]}}